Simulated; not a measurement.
{"formula": "CaAgTl", "space_group": "P-6m2", "property": "Bader charges", "method": {"name": "r²SCAN, with Bader's analysis of the density", "program": "our DFT code", "known_error": "In our tests on over 100 crystals, our DFT code's and VASP's mean charges of an element differed by 0.01 e in the median, and by about 0.3 e at most, in perchlorates, where our DFT code's match a calculation with all the electrons."}, "notes": ["A Bader charge is not an oxidation state: in a salt it's usually smaller, and in an alloy it also counts how the atoms share the space.", "Our own script averages the atoms' charges, and gives any maximum of the density on a bond between two like atoms of a non-metal or metalloid to those atoms.", "Electrons between the atoms, as in an electride, count as an atom's unless the density has a maximum there.", "The values leave out spin–orbit coupling."], "values": {"mean_charges_e": {"Ca": 1.39, "Ag": -0.65, "Tl": -0.74}, "mean_basin_volumes_Å3": {"Ca": 15.0, "Ag": 27.7, "Tl": 32.5}}, "structure": {"cell": {"a": 4.916, "c": 3.593}, "sites": [["Ca", "1a", 0, 0, 0], ["Ag", "1d", "1/3", "2/3", 0.5], ["Tl", "1f", "2/3", "1/3", 0.5]], "relaxed_in": "r²SCAN", "starting_structure": "a calculated one from the Alexandria database"}, "ground_state": {"method": "r²SCAN", "program": "our DFT code", "energy_above_hull_meV_per_atom": 3, "magnetic_order": "none"}, "run_times": {"this_property": ["Our DFT code, r²SCAN single point with Bader charges (3 atoms, 3,528 k-points): 29 s on 4 vCPUs (Intel Xeon)."]}}